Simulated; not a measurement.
{"material": "amorphous SiO₂/largely crystalline HfO₂ with an oxide layer of 75% Mo and 25% Dy", "family": "dipole layers between amorphous silica and largely crystalline hafnia", "design": {"dopant": "Mo", "codopant": "Dy", "share": 25}, "added_cations_1e14_per_cm2": {"Dy": 1.81, "Mo": 5.44}, "method": "Learned potentials made this structure. NEP89 quenched the two films, and PET-MAD relaxed them, and then, with every mass set to 25 u, melted the middle of the stack at 5000 K, held it at 3200 K for 4.5 ps, cooled it to 1400 K in 9 ps and then to 100 K, and relaxed it. r²SCAN in our DFT code at 500 eV (PAW, Γ point, dipole correction) then relaxed it for up to 12 steps, towards 0.12 eV/Å. Atoms tagged 0 stayed where the potentials put them, and those tagged 2 moved as one body. The undoped stacks' and crystalline oxides' values were calculated beforehand in our DFT code, with the same PAW files. A threshold shift is the vacuum step of a blank, which is the same stack with a layer of HfO₂, less this stack's. The learned potential is poor for open 4f shells, so it melted Y in place of Dy, and only the DFT relaxation tells the two apart. There Dy is trivalent, with its 4f electrons held in the core, so their levels are left out of the gap.", "check_against_measurements": "This method missed its check: for six elements, differences between mean shifts were 0.32 V off, where 0.25 was allowed and predicting no change gives 0.44. That supports a large change's direction, and not its size. The other quantities are unchecked. Measured with Dy alone, in other stacks: about −0.25 V from a 1 nm cap, of which an unknown share reached the interface (Van Elshocht et al., Journal of Vacuum Science and Technology B 27, 209, 2009). No measured shift was compared for Mo.", "limits": "There is no silicon channel, gate metal or fixed charge, and the layer was put at the interface by hand. The potentials have no explicit long-range electrostatics. PET-MAD's energies favour large dipoles more than r²SCAN's do, so it probably exaggerates differences between layers. The slab's free faces can set its gap. The melt's height is fixed by an assumed volume for each oxide, which the added thickness mostly repeats.", "note": "This is one small glass. Its step scatters from glass to glass by 0.6 to 1.2 V, depending on the layer, so only the mean of many is a prediction. A state's shares are as our DFT code divides it among the atoms, and another division would give other shares.", "caution": "Some of these results are doubtful; see the notes after them.", "zero_of_the_shifts": "The blank only adds HfO₂ to HfO₂, which should shift nothing, yet its vacuum step lies 0.26 ± 0.05 V from that of the stack with no layer, for an unknown cause. So the zero of these shifts is unsure by about that much, and those from the blank were mostly more negative than the measured ones. This layer's mean shift is negative from the blank and positive from the stack with no layer, so the calculation doesn't show which way it moves a threshold.", "threshold_shift_of_all_cells_V": {"mean": -0.153, "standard_error": 0.077, "cells": 123, "mean_from_the_stack_with_no_layer": 0.105}, "r2SCAN": {"vacuum_step_hafnia_less_silica_eV": -2.472, "slab_gap_eV": 1.423, "highest_filled_state_shares": {"Si": 0.04, "O": 0.95, "Hf": 0.0, "Mo": 0.0, "Dy": 0.01}, "lowest_empty_state_shares": {"Si": 0.0, "O": 0.38, "Hf": 0.04, "Mo": 0.58, "Dy": 0.0}, "threshold_shift_V": 0.688, "largest_force_left_eV_per_angstrom": 0.184, "dopants": {"Dy": {"effective_coordination_number": 6.13, "oxygen_bond_angstrom": 2.307, "share_of_its_oxygens_on_Si": 0.54, "share_of_its_oxygens_on_Hf": 0.23}, "Mo": {"effective_coordination_number": 4.32, "oxygen_bond_angstrom": 1.817, "share_of_its_oxygens_on_Si": 0.15, "share_of_its_oxygens_on_Hf": 0.46}}, "Si_O_Si_bridges": 43, "oxygens_on_one_Si": 10, "O_O_bonds": 0}, "structure_from_the_learned_potentials": {"cell_angstrom": [10.5, 10.5, 31.0], "elements": "Si Si Si O O Si O Si O O O O O Si O Si O Si O O O Si O O Si O O O O O Si Si Si O Si Si O Si O O O O Si O Si O O O O O Si Si O O O Si Si O O O Si O O Si O O O O O O O O O O Hf O Hf Hf Hf O O Hf O O O O O O Hf Hf O Hf Hf O O Hf Hf O O Hf Hf Hf O O O Hf O Hf O Hf Hf O O O O O Hf O O Hf O O O O O O O O O O Hf O O O O O Hf O O Hf O O O Hf O O O Mo O Dy O Mo Dy O O O Mo O O O O O Mo Mo O O O O O Mo O O O", "tags": "01111111100001010101110111110010001100111110011111000000000100001001011121112222112112211221212212122121211122121112112211112121121122212122222111111111111111111111111111111", "positions_angstrom": [[6.223, 4.49, 6.836], [6.037, 3.819, 9.972], [9.069, 2.101, 11.204], [3.242, 3.007, 11.93], [7.35, 5.606, 12.959], [0.812, 5.665, 11.122], [0.962, 4.924, 9.688], [8.165, 5.682, 11.498], [9.773, 5.451, 11.747], [4.187, 0.811, 6.185], [7.568, 8.087, 6.287], [6.368, 3.982, 8.364], [7.666, 4.291, 6.088], [4.186, 8.479, 11.992], [9.73, 7.758, 7.768], [3.566, 1.448, 12.098], [4.166, 2.169, 8.38], [4.42, 0.792, 15.035], [9.373, 4.705, 8.022], [8.074, 2.063, 12.456], [2.282, 0.692, 12.711], [0.722, 0.372, 12.542], [4.89, 8.663, 6.64], [0.002, 1.559, 11.765], [3.847, 8.112, 14.818], [7.318, 4.636, 10.64], [7.875, 7.159, 10.886], [6.809, 9.598, 10.802], [3.679, 10.112, 8.479], [10.27, 10.38, 7.496], [7.421, 0.053, 9.601], [9.988, 9.17, 8.51], [6.169, 7.696, 7.096], [6.127, 0.39, 8.661], [6.582, 7.993, 10.35], [3.678, 4.534, 11.727], [9.416, 6.224, 5.739], [9.2, 7.764, 6.234], [9.587, 3.334, 10.287], [2.245, 5.318, 11.855], [8.5, 2.34, 17.38], [0.82, 7.219, 10.877], [1.418, 8.666, 10.639], [8.571, 9.499, 9.187], [10.389, 3.931, 9.035], [5.064, 9.632, 12.62], [8.36, 1.243, 10.033], [5.918, 2.34, 10.512], [2.995, 8.733, 10.91], [4.129, 9.687, 15.114], [9.216, 4.729, 6.392], [3.746, 9.859, 6.859], [6.428, 7.874, 8.72], [5.076, 3.48, 6.23], [2.205, 9.547, 6.318], [0.645, 10.102, 6.163], [0.906, 2.618, 6.493], [0.977, 9.071, 9.13], [0.717, 1.18, 5.691], [4.648, 4.68, 10.439], [3.995, 2.358, 6.759], [5.842, 6.102, 6.798], [2.51, 2.918, 6.367], [4.596, 0.791, 9.142], [3.991, 0.768, 10.692], [0.59, 2.769, 8.113], [10.373, 3.712, 5.816], [0.552, 9.554, 11.659], [10.183, 8.895, 5.468], [6.465, 0.805, 20.064], [5.986, 1.084, 15.404], [5.252, 7.513, 11.165], [9.82, 4.682, 23.71], [8.086, 3.265, 21.514], [8.158, 4.776, 20.012], [1.061, 6.039, 21.9], [1.071, 0.546, 24.003], [6.32, 8.455, 25.1], [2.816, 3.208, 25.103], [6.32, 9.929, 23.711], [8.177, 5.472, 18.012], [9.923, 2.191, 21.327], [6.32, 1.956, 23.518], [4.792, 1.22, 18.234], [4.455, 6.414, 21.788], [4.568, 1.912, 25.476], [1.07, 1.917, 25.476], [4.537, 0.954, 21.784], [6.279, 2.342, 21.351], [9.82, 3.21, 25.103], [2.821, 9.932, 23.717], [9.786, 7.463, 21.438], [6.317, 3.207, 25.102], [2.104, 6.611, 19.651], [1.07, 7.165, 25.476], [9.823, 8.459, 25.104], [4.528, 10.352, 19.719], [2.82, 1.959, 23.517], [1.436, 9.227, 18.729], [4.57, 0.545, 24.002], [4.568, 5.793, 23.996], [3.089, 2.246, 17.838], [6.323, 7.205, 23.514], [10.171, 7.909, 14.183], [8.066, 1.912, 25.474], [3.015, 7.659, 17.971], [2.703, 1.087, 19.694], [2.888, 2.296, 21.37], [8.071, 7.162, 25.469], [1.069, 5.798, 24.0], [6.326, 7.156, 21.422], [1.066, 4.359, 25.529], [4.478, 3.682, 17.623], [1.175, 0.798, 21.867], [10.279, 5.513, 16.19], [4.568, 4.353, 25.524], [1.003, 4.86, 20.196], [3.091, 9.233, 20.724], [9.826, 1.961, 23.519], [2.821, 8.457, 25.102], [4.299, 6.269, 18.33], [4.538, 1.431, 13.46], [0.986, 8.608, 21.664], [4.622, 3.496, 21.256], [8.068, 4.354, 25.525], [8.081, 5.97, 21.848], [9.822, 9.931, 23.716], [2.721, 3.793, 19.585], [9.83, 6.16, 19.937], [6.319, 4.679, 23.71], [2.672, 7.434, 21.423], [5.93, 8.945, 20.523], [4.571, 7.16, 25.469], [2.819, 7.208, 23.516], [9.831, 7.211, 23.517], [7.918, 9.633, 18.71], [8.069, 5.794, 23.998], [8.338, 0.688, 21.714], [2.817, 4.681, 23.714], [8.07, 0.543, 24.003], [4.572, 9.602, 25.527], [8.068, 9.603, 25.528], [1.072, 9.607, 25.533], [4.748, 4.67, 19.354], [6.025, 4.18, 15.212], [4.655, 5.051, 13.038], [0.089, 0.033, 14.003], [6.003, 5.556, 14.182], [7.968, 8.436, 21.64], [6.302, 2.444, 17.147], [4.227, 9.092, 18.25], [10.076, 1.871, 16.663], [6.651, 0.552, 13.03], [6.526, 3.445, 19.421], [8.009, 9.614, 14.278], [9.206, 8.15, 16.615], [9.578, 9.276, 14.966], [3.366, 1.604, 15.947], [2.865, 7.603, 15.99], [1.067, 2.45, 17.534], [10.112, 2.551, 15.13], [5.203, 7.069, 14.87], [0.992, 10.028, 20.221], [7.699, 9.872, 20.357], [1.136, 3.37, 21.639], [10.455, 0.955, 19.734], [7.614, 6.18, 15.356], [10.082, 0.072, 16.477], [9.728, 9.241, 20.34], [8.856, 6.34, 16.593], [9.912, 3.631, 19.806], [6.381, 5.892, 19.944], [3.384, 7.821, 13.289]]}, "structure_after_r2SCAN": {"cell_angstrom": [10.5, 10.5, 31.0], "elements": "Si Si Si O O Si O Si O O O O O Si O Si O Si O O O Si O O Si O O O O O Si Si Si O Si Si O Si O O O O Si O Si O O O O O Si Si O O O Si Si O O O Si O O Si O O O O O O O O O O Hf O Hf Hf Hf O O Hf O O O O O O Hf Hf O Hf Hf O O Hf Hf O O Hf Hf Hf O O O Hf O Hf O Hf Hf O O O O O Hf O O Hf O O O O O O O O O O Hf O O O O O Hf O O Hf O O O Hf O O O Mo O Dy O Mo Dy O O O Mo O O O O O Mo Mo O O O O O Mo O O O", "tags": "01111111100001010101110111110010001100111110011111000000000100001001011121112222112112211221212212122121211122121112112211112121121122212122222111111111111111111111111111111", "positions_angstrom": [[6.223, 4.49, 6.836], [6.06, 3.922, 9.982], [9.088, 2.207, 11.316], [3.21, 3.084, 11.845], [7.295, 5.59, 12.856], [0.81, 5.706, 11.129], [0.95, 4.897, 9.734], [8.18, 5.739, 11.459], [9.771, 5.45, 11.724], [4.187, 0.811, 6.185], [7.568, 8.087, 6.287], [6.368, 3.982, 8.364], [7.666, 4.291, 6.088], [4.182, 8.58, 11.937], [9.73, 7.758, 7.768], [3.585, 1.547, 12.076], [4.166, 2.169, 8.38], [4.495, 0.969, 14.969], [9.373, 4.705, 8.022], [8.164, 2.482, 12.57], [2.33, 0.757, 12.672], [0.769, 0.447, 12.522], [4.89, 8.663, 6.64], [0.039, 1.64, 11.764], [3.868, 8.313, 14.706], [7.356, 4.773, 10.508], [7.887, 7.237, 10.906], [6.709, 9.556, 10.742], [3.679, 10.112, 8.479], [10.27, 10.38, 7.496], [7.409, -0.006, 9.614], [9.988, 9.17, 8.51], [6.169, 7.696, 7.096], [6.127, 0.39, 8.661], [6.539, 7.959, 10.348], [3.673, 4.614, 11.701], [9.416, 6.224, 5.739], [9.2, 7.764, 6.234], [9.481, 3.242, 10.159], [2.248, 5.396, 11.852], [8.434, 2.789, 17.311], [0.799, 7.259, 10.885], [1.42, 8.698, 10.638], [8.571, 9.499, 9.187], [10.389, 3.931, 9.035], [5.032, 9.76, 12.53], [8.182, 1.065, 10.515], [5.997, 2.505, 10.699], [3.001, 8.792, 10.837], [4.188, 9.87, 15.006], [9.216, 4.729, 6.392], [3.746, 9.859, 6.859], [6.428, 7.874, 8.72], [5.076, 3.48, 6.23], [2.205, 9.547, 6.318], [0.645, 10.102, 6.163], [0.906, 2.618, 6.493], [0.977, 9.071, 9.13], [0.717, 1.18, 5.691], [4.657, 4.752, 10.414], [3.995, 2.358, 6.759], [5.842, 6.102, 6.798], [2.51, 2.918, 6.367], [4.596, 0.791, 9.142], [4.101, 0.864, 10.693], [0.59, 2.769, 8.113], [10.373, 3.712, 5.816], [0.581, 9.618, 11.658], [10.183, 8.895, 5.468], [6.44, 1.238, 19.816], [5.959, 1.343, 15.504], [5.222, 7.508, 11.189], [9.748, 5.17, 23.424], [7.999, 3.722, 21.263], [8.07, 5.219, 19.754], [0.968, 6.504, 21.615], [0.999, 1.035, 23.716], [6.248, 8.943, 24.813], [2.744, 3.697, 24.816], [6.248, 10.417, 23.424], [8.022, 5.84, 17.752], [9.828, 2.65, 21.054], [6.248, 2.445, 23.231], [4.691, 1.804, 18.183], [4.379, 6.875, 21.522], [4.496, 2.4, 25.189], [0.998, 2.405, 25.189], [4.452, 1.416, 21.497], [6.183, 2.803, 21.05], [9.748, 3.699, 24.816], [2.749, 10.42, 23.43], [9.707, 7.919, 21.137], [6.245, 3.696, 24.815], [1.985, 7.05, 19.378], [0.998, 7.653, 25.189], [9.751, 8.948, 24.818], [4.473, 10.782, 19.463], [2.748, 2.447, 23.23], [1.35, 9.67, 18.471], [4.498, 1.033, 23.715], [4.496, 6.282, 23.709], [2.995, 2.665, 17.535], [6.251, 7.694, 23.227], [9.825, 8.174, 14.085], [7.994, 2.4, 25.187], [2.962, 8.144, 17.78], [2.541, 1.472, 19.438], [2.79, 2.75, 21.071], [7.999, 7.65, 25.182], [0.997, 6.286, 23.713], [6.248, 7.615, 21.134], [0.994, 4.847, 25.242], [4.346, 4.156, 17.343], [1.092, 1.259, 21.594], [10.301, 5.98, 16.168], [4.496, 4.841, 25.237], [0.912, 5.298, 19.911], [3.055, 9.618, 20.42], [9.754, 2.449, 23.232], [2.749, 8.946, 24.816], [4.255, 6.793, 18.229], [4.612, 1.597, 13.383], [0.915, 9.084, 21.354], [4.517, 3.956, 21.006], [7.996, 4.843, 25.238], [8.028, 6.447, 21.574], [9.75, 10.42, 23.429], [2.624, 4.22, 19.335], [9.734, 6.614, 19.638], [6.247, 5.167, 23.424], [2.595, 7.86, 21.139], [5.889, 9.384, 20.217], [4.499, 7.648, 25.182], [2.747, 7.697, 23.229], [9.759, 7.699, 23.23], [7.796, 10.1, 18.428], [7.997, 6.282, 23.711], [8.294, 1.14, 21.452], [2.745, 5.169, 23.427], [7.998, 1.032, 23.716], [4.5, 10.09, 25.24], [7.996, 10.092, 25.241], [1.0, 10.095, 25.246], [4.645, 5.091, 19.085], [6.056, 4.404, 15.203], [4.606, 5.126, 13.016], [0.181, 0.189, 14.008], [5.985, 5.714, 14.099], [7.893, 8.895, 21.38], [6.256, 2.871, 16.977], [4.16, 9.627, 17.928], [9.928, 2.246, 16.494], [6.608, 0.937, 12.411], [6.428, 3.884, 19.196], [7.936, 10.137, 14.006], [8.968, 8.547, 16.501], [9.374, 9.629, 14.824], [3.34, 1.787, 15.788], [2.828, 7.846, 15.85], [0.979, 2.854, 17.247], [9.865, 2.884, 14.944], [5.189, 7.237, 14.777], [0.925, 10.504, 19.943], [7.674, 10.316, 20.084], [1.049, 3.831, 21.372], [10.344, 1.402, 19.463], [7.64, 6.454, 15.088], [9.831, 0.452, 16.36], [9.632, 9.68, 20.034], [8.79, 6.726, 16.395], [9.828, 4.076, 19.545], [6.306, 6.306, 19.715], [3.347, 7.955, 13.218]]}, "notes_on_the_results": {"known_limit": "Where our DFT code holds a lanthanide's 4f shell in the core, it uses pslibrary's PAW files with an added f projector. That projector was set by agreement with VASP, so a repeat in VASP isn't wholly independent. "}, "run_times": ["melt and quench of 2 cells with the learned potential PET-MAD, 64 runs (173 atoms): 3,286 to 8,444 s each on 4 vCPUs (AMD EPYC, Intel Xeon).", "r²SCAN relaxation in our DFT code, 126 runs (173 atoms): 131 to 970 s each on 16 vCPUs (AMD EPYC, Intel Xeon).", "HSE06 single point in our DFT code, 4 runs (173 atoms): 811 to 1,374 s each on 16 vCPUs (AMD EPYC, Intel Xeon)."]}